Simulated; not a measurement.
{"formula": "Ni5GaBi", "space_group": "P4/mmm", "property": "optical response and colour of a metal", "method": {"name": "r²SCAN", "program": "dft", "known_error": "In our tests on 21 metals, its reflectance near 633 nm missed the measured one by 4 percentage points in the median, but by 19 to 28 in copper, TiN and AuAl₂, and in an earlier test by 38 in VN."}, "notes": ["The spectrum is that of independent particles, without local fields or spin–orbit coupling. The free electrons' damping isn't calculated, but taken as 0.1 eV. The transitions between bands are smeared by 0.1 eV, and their lifetimes, which would smooth peaks and dips, are left out.", "A reflectance is a flat surface's at normal incidence, and the colour is that of its mirror reflection in daylight. They and ε are means over polarisations. The film is free-standing and has that mean ε, and the sunlight is AM1.5G. The sphere is far smaller than the wavelength, and a value for a range is a mean over photon energy.", "The lowest plasmon is taken as the first energy at which ε₁ rises through zero with an ε₂ under 2, or under 5 if that zero is sharp. The strongest peak of energy loss can lie far higher. Over 8 eV ε₁ often grazes zero, so the plasmon can be many eV wide, and another zero could have counted. Its energy hasn't been tested against measurement."], "values": {"unscreened_plasma_energy_of_free_electrons_eV": 3.08, "least_unscreened_plasma_energy_over_polarisations_eV": 2.93, "polarisation_of_plasmon_and_onset": "along c", "lowest_plasmon_eV": 16.07, "interband_onset_eV": null, "reflectance_percent": {"450 nm": 52, "550 nm": 64, "633 nm": 66, "650 nm": 67}, "permittivity_at_633_nm": {"ε1": -12, "ε2": 20}, "interband_ε2": {"0.5 eV": 72, "0.75 eV": 106, "1 eV": 67, "1.25 eV": 52, "1.5 eV": 34, "2 eV": 19, "3 eV": 10, "5 eV": 8.6}, "plasmonic_quality_−ε1/ε2_at_633_nm": 0.58, "colour_CIELAB": {"L*": 83, "a*": 0, "b*": 10, "C*": 10}, "sunlight_absorbed_by_an_opaque_piece_percent": 34, "daylight_through_a_10_nm_film_percent": 26, "width_of_hyperbolic_range_eV": 0.0, "absorption_of_a_small_sphere_in_water_um2_per_um3": {"400 to 700 nm": 20, "700 to 1350 nm": 3.3}, "mean_interband_ε2_from_800_to_2500_nm": 66}, "structure": {"cell": {"a": 3.608, "c": 7.228}, "sites": [["Ni", "1a", 0, 0, 0], ["Ni", "4i", 0, 0.5, 0.2327], ["Ga", "1c", 0.5, 0.5, 0], ["Bi", "1b", 0, 0, 0.5]], "relaxed_in": "r²SCAN", "starting_structure": "a calculated one from the Open Quantum Materials Database"}, "ground_state": {"method": "r²SCAN", "program": "dft", "energy_above_hull_meV_per_atom": 106, "magnetic_order": "none"}, "notes_on_the_results": {"notes": ["The free electrons' plasma energy is 3.08 eV (2.9 across c and 3.4 along c). The plasmon is given for light polarised along c, where the crystal conducts best. That polarisation's ε₁ first rises through zero at 0.26 eV, but with an ε₂ of 99 that is too damped to count as a plasmon. The lowest zero that is sharp, or has little loss, is the plasmon at 16.07 eV.", "Up to 8 eV, the mean ε₂ of the transitions between bands has a local peak of 107 at 0.8 eV. For light polarised along c, the ε₂ of the transitions between bands is already over 1 at 0.3 eV, the lowest energy that is looked at, so no onset is given. A clear window, in which it stays under 1 just above the plasmon, is looked for only where the plasmon lies under 5 eV.", "At 633 nm, depending on the polarisation, it reflects 64% across c and 71% along c, a contrast of 8 points by the unrounded values.", "The absorption of a small sphere of it in water has no strong, clear peak between 0.5 and 5 eV, but rises to 58 μm² per μm³ by 5 eV. The sphere's plasmon needs ε₁ near −3.5 and a small ε₂.", "From 3.41 eV to 4.17 eV, ε₁ is negative for one polarisation and positive for another, and that is the widest of several such stretches. But to count as hyperbolic it has to be larger in size than ε₂ in both, and no such range is 0.05 eV wide. Within that stretch it comes nearest at 3.88 eV, where ε is 1.7 + 9.3i across c and −1.4 + 7.8i along c."]}, "run_times": {"this_property": ["r²SCAN single point with independent-particle optics (7 atoms, 576 k-points, 116 bands, k·p interpolation between the k-points): 1.9 min on 4 vCPUs (Intel Xeon)."]}}